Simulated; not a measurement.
{"formula": "ZnInSnCl5", "space_group": "C2/c", "property": "refractive index and optical absorption", "method": {"name": "r²SCAN+rVV10 by independent particles, moved to HSE06's gap, without excitons, local fields, phonons or spin–orbit coupling", "program": "dft", "known_error": "In our tests on 54 crystals with direct gaps over 1.2 eV, it missed the refractive index measured below the gap by 3% on average, while Abbe numbers were about a quarter too high, and absorption near the edge was often only half the measured."}, "notes": ["The onsets share the error of HSE06's gap. In our tests on 31 oxides and halides of Zn, Cd, Ga, In, Ge, Sn or Sb, HSE06's gap was nearly always narrower than the measured one, by 0.55 eV on average.", "Coordinates of k are in the reciprocal axes of the conventional cell.", "The remaining notes are on the crystal's structure and ground state.", "The gap of a halide in r²SCAN+rVV10 is typically 25 to 35% too narrow, by our tests."], "caution": "Some of these results are doubtful; see the notes after them.", "values": {"refractive_index_at_long_wavelengths": 1.98, "electronic_permittivity": 3.94, "refractive_index_at_589_nm": 2.06, "refractive_index_at_589_nm_by_polarisation": {"nearly perpendicular to the ab plane": 2.03, "at 3° from a": 2.07, "along b": 2.09}, "birefringence_at_long_wavelengths": 0.053, "birefringence_at_589_nm": 0.057, "abbe_number": 17, "onset_of_direct_absorption_at_1_per_μm_eV": 3.93, "onset_above_band_gap_eV": 0.16, "onset_of_direct_absorption_at_10_per_μm_eV": 4.14, "direct_absorption_at_589_nm_per_μm": 0, "efficiency_of_an_ideal_solar_cell_0.5_μm_thick_by_direct_absorption_percent": 0.1}, "structure": {"cell": {"a": 8.878, "b": 12.123, "c": 9.565, "beta": 114.18}, "sites": [["Zn", "4e", 0, 0.3166, 0.25], ["In", "4e", 0, 0.6495, 0.25], ["Sn", "4a", 0, 0, 0], ["Cl", "4e", 0, 0.8918, 0.25], ["Cl", "8f", 0.1284, 0.2115, 0.1351], ["Cl", "8f", 0.1749, 0.4215, 0.4473]], "relaxed_in": "r²SCAN+rVV10", "starting_structure": "a calculated one from the Alexandria database"}, "ground_state": {"method": "r²SCAN+rVV10", "program": "dft", "energy_above_hull_meV_per_atom": 75, "magnetic_order": "none"}, "notes_on_the_results": {"notes": ["Every transition is moved up by 0.61 eV, which makes the least direct gap 3.91 eV, as in HSE06. The band gap in HSE06 is 3.77 eV, and without phonons nothing is absorbed between the two.", "The transition across r²SCAN+rVV10's least direct gap, at the zone-boundary point k = (0.5, 0.5, 0), is weak: its Kane energy 2|p|²/m is 0.22 eV, as a mean over polarisations. The first transition at that point whose mean Kane energy is 1 eV or more lies 0.66 eV higher.", "Some polarisation reaches 1 per μm at 3.92 eV, and at 4.02 eV all of them do, a spread of 0.10 eV. The first polarisation lies nearly perpendicular to the bc plane and the last nearly perpendicular to the ab plane, 80° apart.", "Up to 11 eV, the mean ε₂, smoothed by 0.1 eV, has peaks of 4.7 at 4.9 eV, 6.1 at 6.4 eV and 3.1 at 8.1 eV.", "Spin–orbit coupling, which is left out, narrows the least direct gap by 0.05 eV, and may move the onsets by as much."]}, "run_times": {"this_property": ["HSE06 single point with band energies (16 atoms, 18 k-points, bands at 7 k-points): 41 s on 16 vCPUs (Intel Xeon).", "r²SCAN+rVV10 single point with independent-particle optics (16 atoms, 45 k-points, 157 bands, k·p interpolation between the k-points): 2.4 min on 4 vCPUs (Intel Xeon).", "r²SCAN+rVV10 single point with independent-particle optics (16 atoms, 45 k-points, 1 k-point for the optics, 35 empty bands): 25 s on 16 vCPUs (Intel Xeon).", "Together these used 27 vCPU-minutes."]}}